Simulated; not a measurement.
{"material": "amorphous SiO₂/largely crystalline HfO₂ with an oxide layer of 75% Ge and 25% Sc", "family": "dipole layers between amorphous silica and largely crystalline hafnia", "design": {"dopant": "Ge", "codopant": "Sc", "share": 25}, "added_cations_1e14_per_cm2": {"Ge": 5.44, "Sc": 1.81}, "method": "Learned potentials made this structure. NEP89 quenched the two films, and PET-MAD relaxed them, and then, with every mass set to 25 u, melted the middle of the stack at 5000 K, held it at 3200 K for 4.5 ps, cooled it to 1400 K in 9 ps and then to 100 K, and relaxed it. r²SCAN at 500 eV (PAW, Γ point, dipole correction) then relaxed it for up to 12 steps, towards 0.12 eV/Å. Atoms tagged 0 stayed where the potentials put them, and those tagged 2 moved as one body. The undoped stacks' and crystalline oxides' values were calculated beforehand in the DFT code, with the same PAW files. A threshold shift is the vacuum step of a blank, which is the same stack with a layer of HfO₂, less this stack's.", "check_against_measurements": "This method missed its check: for six elements, differences between mean shifts were 0.32 V off, where 0.25 was allowed and predicting no change gives 0.44. That supports a large change's direction, and not its size. The other quantities are unchecked. No measured shift was compared for Ge. Measured with Sc alone, in other stacks: −0.05 V for a whole film of its oxide, with fixed charge taken out (Adachi et al., ECS Transactions 11(4), 157, 2007).", "limits": "There is no silicon channel, gate metal or fixed charge, and the layer was put at the interface by hand. The potentials have no explicit long-range electrostatics. PET-MAD's energies favour large dipoles more than r²SCAN's do, so it probably exaggerates differences between layers. The slab's free faces can set its gap. The melt's height is fixed by an assumed volume for each oxide, which the added thickness mostly repeats.", "note": "This is one small glass. Its step scatters from glass to glass by 0.6 to 1.2 V, depending on the layer, so only the mean of many is a prediction. A state's shares are as the DFT code divides it among the atoms, and another division would give other shares.", "zero_of_the_shifts": "The blank only adds HfO₂ to HfO₂, which should shift nothing, yet its vacuum step lies 0.26 ± 0.05 V from that of the stack with no layer, for an unknown cause. So the zero of these shifts is unsure by about that much, and those from the blank were mostly more negative than the measured ones. This layer's mean shift is negative from the blank and positive from the stack with no layer, so the calculation doesn't show which way it moves a threshold.", "threshold_shift_of_all_cells_V": {"mean": -0.176, "standard_error": 0.079, "cells": 125, "mean_from_the_stack_with_no_layer": 0.093}, "r2SCAN": {"vacuum_step_hafnia_less_silica_eV": -0.858, "slab_gap_eV": 3.79, "highest_filled_state_shares": {"Si": 0.01, "O": 0.95, "Hf": 0.04, "Sc": 0.0, "Ge": 0.0}, "lowest_empty_state_shares": {"Si": 0.03, "O": 0.57, "Hf": 0.12, "Sc": 0.08, "Ge": 0.2}, "threshold_shift_V": -1.059, "largest_force_left_eV_per_angstrom": 0.075, "dopants": {"Ge": {"effective_coordination_number": 3.97, "oxygen_bond_angstrom": 1.752, "share_of_its_oxygens_on_Si": 0.29, "share_of_its_oxygens_on_Hf": 0.52}, "Sc": {"effective_coordination_number": 5.38, "oxygen_bond_angstrom": 2.114, "share_of_its_oxygens_on_Si": 0.1, "share_of_its_oxygens_on_Hf": 0.7}}, "Si_O_Si_bridges": 41, "oxygens_on_one_Si": 14, "O_O_bonds": 0}, "structure_from_the_learned_potentials": {"cell_angstrom": [10.5, 10.5, 29.0], "elements": "Si Si O O Si O Si O O O O O Si O O O Si O O O O Si O O Si O O O O O Si O O O O O O Si O O Si O O O Si O O O O O O Si O Si O O O Si O Si Si O Si Si Si Si Si O Si O Si O O O O Hf O Hf O O Hf O O Hf Hf Hf O Hf Hf O Hf O O O O O O O O Hf Hf O O O Hf Hf O Hf O O O O O Hf O O Hf Hf O O O Hf O O O O O Hf O O O Hf Hf O O O O Hf Hf Hf O O O O O Sc O Ge O Ge O O O O Ge Sc O Ge O O O O O Ge O O Ge", "tags": "11101100101010010100111100111001100011101110011100100000011110100000011022212222111112112111122221212221221222112112221111211121112221221121212111111111111111111111111", "positions_angstrom": [[1.149, 5.813, 13.012], [9.594, 4.119, 11.508], [10.394, 4.771, 12.758], [8.092, 8.083, 7.778], [0.156, 2.662, 9.098], [9.135, 8.619, 18.609], [3.524, 4.917, 7.803], [3.116, 3.634, 6.859], [1.736, 8.842, 10.002], [4.098, 6.416, 5.312], [4.032, 3.122, 11.3], [0.769, 2.7, 5.882], [9.091, 10.187, 18.653], [2.774, 8.664, 6.282], [2.64, 6.227, 7.444], [7.674, 1.748, 9.705], [5.498, 5.743, 5.944], [0.058, 3.894, 10.187], [1.29, 6.825, 5.356], [4.812, 10.078, 5.876], [4.311, 8.418, 10.226], [4.429, 4.548, 10.595], [0.966, 6.632, 14.422], [3.317, 0.443, 10.674], [6.309, 0.128, 6.07], [5.06, 5.32, 7.45], [6.513, 6.988, 10.725], [3.507, 7.353, 15.495], [3.399, 4.601, 9.355], [6.863, 2.955, 7.513], [2.055, 2.389, 6.839], [5.166, 1.82, 9.342], [4.92, 2.038, 18.013], [10.346, 6.828, 7.697], [1.585, 2.335, 8.397], [8.13, 5.674, 8.791], [3.988, 2.361, 14.309], [8.801, 1.424, 10.788], [5.431, 1.073, 11.972], [6.619, 6.899, 5.888], [8.285, 5.791, 16.655], [10.171, 1.325, 9.905], [9.742, 7.612, 9.996], [3.594, 10.123, 8.311], [2.75, 7.057, 6.051], [8.327, 5.096, 11.267], [6.0, 4.499, 10.112], [0.064, 9.062, 12.025], [6.418, 1.572, 5.311], [9.166, 7.465, 5.456], [9.823, 0.059, 14.072], [3.431, 10.082, 6.704], [10.021, 4.987, 5.945], [7.791, 7.989, 6.17], [2.642, 0.963, 6.341], [6.151, 4.342, 5.336], [6.517, 0.387, 7.655], [5.002, 7.408, 11.317], [1.21, 6.788, 11.695], [3.216, 9.553, 9.802], [4.453, 1.612, 10.78], [9.66, 3.036, 7.866], [7.21, 5.58, 10.203], [9.029, 7.041, 8.617], [10.364, 6.546, 6.086], [6.956, 3.012, 5.88], [6.589, 1.735, 8.54], [8.534, 3.008, 5.484], [9.867, 3.431, 6.291], [8.999, 2.64, 11.848], [0.584, 8.045, 10.854], [7.341, 9.453, 5.617], [6.076, 7.343, 23.683], [8.468, 9.092, 21.676], [3.268, 0.342, 23.631], [2.216, 3.131, 14.212], [5.747, 2.093, 21.872], [9.885, 0.339, 22.161], [6.075, 0.343, 23.684], [3.219, 9.094, 21.674], [8.54, 5.517, 19.56], [5.533, 4.169, 16.129], [9.731, 3.933, 20.005], [3.319, 2.188, 19.463], [8.629, 2.262, 19.458], [7.22, 9.092, 23.261], [1.896, 7.345, 20.019], [5.605, 3.975, 18.138], [4.634, 7.343, 22.157], [5.906, 8.045, 15.454], [3.435, 8.98, 19.607], [1.01, 8.512, 16.538], [5.57, 0.154, 14.594], [5.747, 5.592, 21.871], [3.218, 2.094, 21.674], [0.826, 0.339, 23.687], [3.218, 5.596, 21.674], [1.422, 6.099, 17.454], [8.516, 3.843, 23.635], [5.001, 7.388, 17.238], [1.972, 5.59, 23.262], [6.076, 3.844, 23.685], [0.496, 9.091, 21.874], [10.114, 0.074, 17.419], [7.221, 5.592, 23.262], [1.971, 2.09, 23.261], [6.677, 2.838, 13.717], [7.22, 2.091, 23.262], [0.826, 3.84, 23.689], [3.267, 3.842, 23.63], [4.561, 7.288, 20.09], [7.725, 10.012, 16.059], [8.468, 2.094, 21.677], [4.188, 9.037, 14.43], [1.623, 9.633, 18.925], [3.268, 7.343, 23.633], [9.884, 7.34, 22.162], [4.635, 3.843, 22.157], [8.569, 7.199, 15.919], [7.239, 1.982, 16.253], [4.475, 3.859, 19.943], [3.082, 5.832, 19.538], [0.496, 5.59, 21.875], [1.938, 1.889, 18.073], [7.248, 3.745, 19.268], [9.862, 6.863, 19.994], [0.495, 2.091, 21.876], [0.776, 3.835, 17.704], [2.393, 4.805, 13.206], [9.678, 0.508, 19.968], [0.828, 7.34, 23.686], [1.973, 9.089, 23.26], [9.884, 3.84, 22.162], [9.486, 5.356, 17.682], [8.517, 7.343, 23.636], [8.517, 0.341, 23.634], [4.102, 0.377, 19.987], [5.754, 0.324, 16.947], [4.635, 0.344, 22.158], [0.584, 7.883, 18.572], [5.746, 9.093, 21.871], [5.612, 9.137, 18.039], [8.468, 5.594, 21.676], [4.399, 5.558, 17.98], [8.156, 4.627, 15.52], [1.798, 0.06, 17.073], [1.487, 3.842, 15.906], [9.092, 9.608, 12.761], [1.044, 1.185, 15.504], [5.399, 1.62, 13.619], [3.832, 10.251, 16.401], [4.269, 5.936, 11.42], [2.022, 4.095, 19.274], [2.383, 9.699, 13.869], [1.789, 7.058, 15.942], [9.198, 1.11, 16.116], [7.991, 8.509, 13.517], [6.87, 3.439, 15.345], [4.851, 8.166, 12.75], [1.368, 1.806, 12.958], [7.055, 5.975, 17.778], [7.716, 0.614, 18.471], [8.325, 0.095, 11.573], [1.11, 0.388, 13.924], [3.262, 7.829, 17.954], [9.627, 2.609, 17.688], [7.607, 8.492, 15.239]]}, "structure_after_r2SCAN": {"cell_angstrom": [10.5, 10.5, 29.0], "elements": "Si Si O O Si O Si O O O O O Si O O O Si O O O O Si O O Si O O O O O Si O O O O O O Si O O Si O O O Si O O O O O O Si O Si O O O Si O Si Si O Si Si Si Si Si O Si O Si O O O O Hf O Hf O O Hf O O Hf Hf Hf O Hf Hf O Hf O O O O O O O O Hf Hf O O O Hf Hf O Hf O O O O O Hf O O Hf Hf O O O Hf O O O O O Hf O O O Hf Hf O O O O Hf Hf Hf O O O O O Sc O Ge O Ge O O O O Ge Sc O Ge O O O O O Ge O O Ge", "tags": "11101100101010010100111100111001100011101110011100100000011110100000011022212222111112112111122221212221221222112112221111211121112221221121212111111111111111111111111", "positions_angstrom": [[1.269, 5.654, 12.86], [9.615, 4.057, 11.487], [10.416, 4.735, 12.708], [8.092, 8.083, 7.778], [0.158, 2.643, 9.082], [9.594, 8.379, 18.324], [3.524, 4.917, 7.803], [3.116, 3.634, 6.859], [1.803, 8.724, 9.874], [4.098, 6.416, 5.312], [4.078, 3.038, 11.272], [0.769, 2.7, 5.882], [9.52, 9.944, 18.34], [2.774, 8.664, 6.282], [2.64, 6.227, 7.444], [7.65, 1.751, 9.729], [5.498, 5.743, 5.944], [0.076, 3.866, 10.166], [1.29, 6.825, 5.356], [4.812, 10.078, 5.876], [4.36, 8.344, 10.138], [4.452, 4.481, 10.579], [1.248, 6.458, 14.274], [3.333, 0.358, 10.655], [6.309, 0.128, 6.07], [5.06, 5.32, 7.45], [6.574, 6.93, 10.627], [3.858, 7.091, 15.243], [3.408, 4.572, 9.35], [6.863, 2.955, 7.513], [2.055, 2.389, 6.839], [5.131, 1.807, 9.264], [5.325, 1.811, 17.656], [10.346, 6.828, 7.697], [1.585, 2.335, 8.397], [8.13, 5.674, 8.791], [4.19, 2.153, 14.132], [8.823, 1.382, 10.75], [5.527, 0.936, 11.791], [6.619, 6.899, 5.888], [8.683, 5.573, 16.318], [10.163, 1.284, 9.832], [9.762, 7.595, 9.989], [3.594, 10.123, 8.311], [2.75, 7.057, 6.051], [8.317, 4.987, 11.246], [6.015, 4.424, 10.074], [0.271, 9.04, 11.909], [6.418, 1.572, 5.311], [9.166, 7.465, 5.456], [10.046, -0.035, 13.903], [3.431, 10.082, 6.704], [10.021, 4.987, 5.945], [7.791, 7.989, 6.17], [2.642, 0.963, 6.341], [6.151, 4.342, 5.336], [6.517, 0.387, 7.655], [5.086, 7.347, 11.214], [1.277, 6.67, 11.567], [3.257, 9.481, 9.764], [4.467, 1.535, 10.713], [9.66, 3.036, 7.866], [7.228, 5.498, 10.171], [9.029, 7.041, 8.617], [10.364, 6.546, 6.086], [6.956, 3.012, 5.88], [6.589, 1.735, 8.54], [8.534, 3.008, 5.484], [9.867, 3.431, 6.291], [9.089, 2.556, 11.838], [0.677, 7.948, 10.76], [7.341, 9.453, 5.617], [6.626, 7.096, 23.325], [9.018, 8.845, 21.318], [3.818, 0.095, 23.273], [2.417, 2.912, 13.977], [6.297, 1.846, 21.514], [10.435, 0.092, 21.803], [6.625, 0.096, 23.325], [3.769, 8.847, 21.316], [9.017, 5.284, 19.219], [5.901, 4.018, 15.821], [10.24, 3.689, 19.622], [3.77, 1.966, 19.148], [9.074, 2.027, 19.155], [7.77, 8.845, 22.903], [2.387, 7.159, 19.776], [6.061, 3.723, 17.824], [5.184, 7.096, 21.798], [6.231, 7.844, 15.246], [3.991, 8.778, 19.242], [1.451, 8.301, 16.318], [5.871, -0.009, 14.418], [6.297, 5.345, 21.513], [3.768, 1.847, 21.316], [1.376, 0.092, 23.329], [3.768, 5.349, 21.316], [1.811, 5.867, 17.266], [9.066, 3.597, 23.277], [5.414, 7.086, 17.003], [2.522, 5.343, 22.903], [6.626, 3.597, 23.327], [1.046, 8.844, 21.515], [10.504, -0.167, 17.077], [7.771, 5.345, 22.904], [2.521, 1.844, 22.903], [6.886, 2.643, 13.44], [7.77, 1.845, 22.904], [1.376, 3.594, 23.331], [3.817, 3.596, 23.272], [5.085, 7.03, 19.713], [8.036, 9.811, 15.832], [9.018, 1.847, 21.319], [4.413, 8.882, 14.324], [2.158, 9.466, 18.624], [3.818, 7.096, 23.274], [10.434, 7.093, 21.804], [5.185, 3.597, 21.799], [8.941, 7.012, 15.639], [7.597, 1.844, 15.992], [4.984, 3.578, 19.614], [3.509, 5.624, 19.226], [1.046, 5.344, 21.517], [2.336, 1.704, 17.777], [7.717, 3.52, 18.963], [10.375, 6.591, 19.649], [1.045, 1.844, 21.518], [1.184, 3.602, 17.494], [2.456, 4.574, 12.912], [10.16, 0.274, 19.616], [1.378, 7.094, 23.328], [2.523, 8.842, 22.902], [10.434, 3.593, 21.804], [9.875, 5.086, 17.32], [9.067, 7.096, 23.278], [9.067, 0.094, 23.276], [4.636, 0.175, 19.65], [6.133, 0.102, 16.698], [5.185, 0.097, 21.8], [1.085, 7.708, 18.341], [6.296, 8.846, 21.513], [5.902, 8.906, 17.815], [9.018, 5.348, 21.318], [4.804, 5.258, 17.677], [8.509, 4.453, 15.146], [2.139, -0.103, 16.788], [1.802, 3.705, 15.664], [9.265, 9.529, 12.616], [1.389, 1.087, 15.198], [5.608, 1.437, 13.446], [4.162, 10.009, 16.194], [4.337, 5.89, 11.381], [2.507, 3.853, 19.026], [2.62, 9.518, 13.701], [2.165, 6.809, 15.743], [9.534, 0.955, 15.87], [8.248, 8.326, 13.299], [7.215, 3.271, 15.027], [5.065, 8.119, 12.618], [1.574, 1.608, 12.657], [7.459, 5.747, 17.454], [8.142, 0.38, 18.177], [8.41, 0.013, 11.495], [1.349, 0.208, 13.649], [3.656, 7.496, 17.69], [10.038, 2.364, 17.374], [7.921, 8.285, 15.026]]}, "run_times": ["melt and quench of 2 cells with the learned potential PET-MAD, 64 runs (167 atoms): 2,068 to 11,118 s each on 4 vCPUs (AMD EPYC, Intel Xeon).", "r²SCAN relaxation, 128 runs (167 atoms): 99 to 1,210 s each on 16 vCPUs (AMD EPYC, Intel Xeon).", "HSE06 single point, 4 runs (167 atoms): 429 to 736 s each on 16 vCPUs (AMD EPYC)."]}